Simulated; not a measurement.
{"subject": "a clean grain boundary", "material": "Ru (hcp)", "boundary": "(10-18)[1-210] symmetric tilt boundary", "method": "Plane-wave PAW DFT in our DFT code, at 0 K, without vibrations or spin–orbit coupling. The cell is a periodic bicrystal of 120 atoms, with two equivalent boundaries about 16 Å apart. r²SCAN relaxed its atoms (to 0.01 eV/Å, from a shaken start in place of the program's test for saddles) and its third vector, with the other two held at r²SCAN's bulk lattice. The boundary's energy is the bicrystal's excess over the perfect crystal, on the same k-points in the plane. The work of separation is the energy to part one boundary into two faces in the same repeat, so it has no plastic work and no larger reconstruction. The faces are as the cut leaves them, and may keep part of the boundary. r²SCAN relaxed the faces on a coarser mesh, and their energy is on the bicrystal's. The values in PBEsol and RPBE are single points on r²SCAN's structures, scaled evenly to each method's own bulk volume. The bicrystal's mesh has 64 k-points, a Gaussian smearing of 0.15 eV is extrapolated to none, and the smooth cutoff's middle is 450 eV in r²SCAN, 450 eV in PBEsol and 450 eV in RPBE. The search for lower electronic states was on for these energies.", "search": "Potentials only proposed the structures. 2,187 trials, many with annealing, varied the grains' slide and the boundary's number of atoms, in repeats of up to 2 coincidence cells. Most ran on the learned potential NEP89, and the learned potential PET-MAD ranked the best. The first two searches, which were independent, ended on the same energy. r²SCAN relaxed 3 candidates, and this is the lowest that ended soundly, or the simplest within 0.003 J/m² plus 0.7% of it. The cut is the weakest that the potential found among 88 flat and wavy ones, with the two weakest compared in r²SCAN.", "lab_check": "This sort missed its lab check, of clean boundaries in metals. The median of three of our higher-energy boundaries stood for a polycrystal. The energies were measured hot, and ours are at 0 K. Works of separation are unchecked.", "our_tests": "These are of samples from all our crystals. Of 62 boundaries searched again, about three times as long and from other seeds, 4 fell by 3 to 5% in energy and no other by over 1%. In 30, grains 1.7 times as thick changed the energy by 1.3% on average (at most 6.5%), and the excess volume by 0.03 Å (10% of its mean). Relaxing 13 again, with no symmetry and the program's own tolerances and test for saddles, left 12 within 0.5%, while one grain of the other transformed. On six, VASP's r²SCAN was within 3% of our DFT code's in the work of separation, and in the energy within 4%, or 0.003 J/m² for a twin of 0.02.", "geometry": {"relation": "The upper grain is the lower one turned by 180° about the boundary's normal.", "disorientation_deg": 26, "lower_grain's_directions": {"x": "[1-210]", "y": "[40-4-1]"}, "r²SCAN_lattice_constants_A": [2.704, 2.704, 4.262], "in_series": ["symmetric tilt about [1-210], at 26° (the tilt angle, which is 0° on (0001))"]}, "boundary_energy_J_m2": {"r²SCAN": 1.726, "PBEsol": 1.836, "RPBE": 1.571}, "work_of_separation_J_m2": {"r²SCAN": 4.91, "PBEsol": 5.26, "RPBE": 4.1}, "agreement": "The methods agree on the sign of the boundary's energy, and span 15% of r²SCAN's value. The methods agree on the sign of the work of separation, and span 24% of r²SCAN's value.", "r²SCAN_form": {"about": "A bond joins atoms within 3.24 Å. An atom is disturbed if its nearest shells, of twelve or more atoms, lie, as a root mean square, over a tenth of the shortest bond from their places in either grain. A hole's radius is the distance from its middle to the nearest nucleus. Counts are for one boundary.", "excess_volume_A3_per_A2": 0.18, "repeat_in_coincidence_cells": 1, "repeat's_area_A2": 52.0, "the_boundary's_plane_is": "a glide plane", "disturbed_atoms_per_nm2": 34.6, "net_bonds_missing_per_nm2": 11.5, "bonds_cut_in_separation_per_nm2": 46.2, "shortest_distances_A": {"bicrystal": {"Ru–Ru": 2.52}, "bulk": {"Ru–Ru": 2.64}}, "roomiest_hole's_radius_A": {"bicrystal": 2.08, "bulk": 1.89}}, "r²SCAN_sites": {"about": "The 12 most disturbed of the boundary's unlike sites, and then the bulk's.", "columns": ["element", "height_over_the_boundary_A", "in_each_repeat", "bonds", "shortest_bond_A", "mean_bond_A", "voronoi_volume_A3", "bader_charge_e"], "rows": [["Ru", 1.04, 2, 11, 2.53, 2.65, 13.8, -0.01], ["Ru", 0.42, 2, 12, 2.57, 2.74, 14.5, 0.02], ["Ru", 2.13, 2, 10, 2.52, 2.59, 13.3, -0.05], ["Ru", 3.26, 2, 12, 2.67, 2.72, 14.3, -0.04], ["Ru", 0.93, 2, 11, 2.57, 2.62, 13.2, -0.04], ["Ru", 0.66, 2, 11, 2.53, 2.71, 14.8, 0.03], ["Ru", 2.91, 2, 11, 2.55, 2.66, 14.0, 0.01], ["Ru", 3.87, 2, 11, 2.59, 2.67, 14.3, 0.01], ["Ru", 2.34, 2, 13, 2.56, 2.78, 14.5, 0.01], ["Ru", 0.0, 2, 12, 2.56, 2.69, 13.6, -0.02], ["Ru", 1.34, 2, 12, 2.61, 2.65, 13.2, 0.01], ["Ru", 4.41, 2, 12, 2.52, 2.69, 13.7, 0.01], ["Ru", "bulk", null, 12, 2.64, 2.67, 13.5, 0.0]]}, "r²SCAN_other_forms": [{"repeat_in_coincidence_cells": 1, "boundary_energy_J_m2": 1.843, "excess_volume_A3_per_A2": 0.24}, {"repeat_in_coincidence_cells": 1, "boundary_energy_J_m2": 1.845, "excess_volume_A3_per_A2": 0.23}], "r²SCAN_structure": {"about": "The relaxed bicrystal, in Cartesian Å. One boundary lies at z = 15.76, and the other at about 0.", "cell": [[2.704, 0.0, 0.0], [0.0, 19.213, 0.0], [0.0, 0.0, 31.525]], "atoms": ["Ru 0.68 3.43 0.00", "Ru 2.03 5.59 0.42", "Ru 0.68 10.55 0.66", "Ru 2.03 16.93 0.93", "Ru 2.03 8.45 1.04", "Ru 0.68 19.17 1.34", "Ru 2.03 2.17 1.85", "Ru 0.68 12.62 2.13", "Ru 2.03 14.78 2.34", "Ru 0.68 4.48 2.39", "Ru 2.03 6.72 2.91", "Ru 0.68 17.15 3.10", "Ru 0.68 9.03 3.26", "Ru 2.03 0.18 3.61", "Ru 2.03 11.25 3.87", "Ru 0.68 2.47 4.09", "Ru 0.68 13.67 4.41", "Ru 2.03 4.72 4.62", "Ru 2.03 15.88 4.95", "Ru 0.68 7.04 5.09", "Ru 0.68 18.19 5.52", "Ru 2.03 9.31 5.59", "Ru 2.03 1.24 6.02", "Ru 0.68 11.62 6.08", "Ru 0.68 3.51 6.53", "Ru 2.03 13.89 6.67", "Ru 2.03 5.80 7.00", "Ru 0.68 16.17 7.21", "Ru 0.68 8.10 7.48", "Ru 2.03 18.45 7.77", "Ru 2.03 10.37 7.99", "Ru 0.68 1.51 8.28", "Ru 0.68 12.65 8.56", "Ru 2.03 3.81 8.76", "Ru 2.03 14.93 9.09", "Ru 0.68 6.10 9.23", "Ru 0.68 17.20 9.69", "Ru 2.03 8.37 9.74", "Ru 2.03 0.30 10.17", "Ru 0.68 10.63 10.25", "Ru 0.68 2.57 10.67", "Ru 2.03 12.94 10.81", "Ru 2.03 4.89 11.14", "Ru 0.68 15.15 11.35", "Ru 0.68 7.14 11.67", "Ru 2.03 17.57 11.90", "Ru 2.03 9.42 12.15", "Ru 0.68 0.58 12.50", "Ru 0.68 11.67 12.66", "Ru 2.03 2.89 12.86", "Ru 0.68 5.13 13.37", "Ru 2.03 14.04 13.42", "Ru 0.68 16.20 13.64", "Ru 2.03 7.43 13.91", "Ru 0.68 9.65 14.43", "Ru 2.03 1.16 14.73", "Ru 2.03 11.89 14.84", "Ru 0.68 18.27 15.10", "Ru 2.03 4.01 15.35", "Ru 0.68 6.17 15.76", "Ru 2.03 15.78 15.77", "Ru 0.68 13.62 16.18", "Ru 2.03 8.66 16.42", "Ru 0.68 2.29 16.69", "Ru 0.68 10.76 16.80", "Ru 2.03 0.04 17.10", "Ru 0.68 17.04 17.62", "Ru 2.03 6.60 17.89", "Ru 0.68 4.43 18.10", "Ru 2.03 14.74 18.15", "Ru 0.68 12.49 18.67", "Ru 2.03 2.07 18.86", "Ru 2.03 10.18 19.02", "Ru 0.68 19.03 19.38", "Ru 0.68 7.97 19.63", "Ru 2.03 16.74 19.85", "Ru 2.03 5.54 20.18", "Ru 0.68 14.50 20.39", "Ru 0.68 3.33 20.71", "Ru 2.03 12.18 20.85", "Ru 2.03 1.03 21.28", "Ru 0.68 9.91 21.35", "Ru 0.68 17.97 21.78", "Ru 2.03 7.59 21.84", "Ru 2.03 15.70 22.29", "Ru 0.68 5.32 22.43", "Ru 0.68 13.41 22.76", "Ru 2.03 3.04 22.97", "Ru 2.03 11.12 23.25", "Ru 0.68 0.77 23.54", "Ru 0.68 8.84 23.75", "Ru 2.03 17.70 24.04", "Ru 2.03 6.57 24.32", "Ru 0.68 15.41 24.53", "Ru 0.68 4.28 24.85", "Ru 2.03 13.12 24.99", "Ru 2.03 2.01 25.45", "Ru 0.68 10.85 25.50", "Ru 0.68 18.91 25.94", "Ru 2.03 8.58 26.01", "Ru 2.03 16.64 26.43", "Ru 0.68 6.28 26.57", "Ru 0.68 14.32 26.90", "Ru 2.03 4.07 27.11", "Ru 2.03 12.08 27.43", "Ru 0.68 1.64 27.66", "Ru 0.68 9.79 27.91", "Ru 2.03 18.64 28.26", "Ru 2.03 7.54 28.43", "Ru 0.68 16.33 28.62", "Ru 2.03 14.08 29.13", "Ru 0.68 5.18 29.18", "Ru 2.03 3.01 29.40", "Ru 0.68 11.78 29.67", "Ru 2.03 9.56 30.19", "Ru 0.68 18.06 30.49", "Ru 0.68 7.32 30.60", "Ru 2.03 0.95 30.86", "Ru 0.68 15.20 31.11", "Ru 2.03 13.04 31.52"]}, "run_times": ["search for the boundary's low forms, on the learned potential NEP89 (in LAMMPS) and the learned potential PET-MAD, 2 runs: 1,339 to 1,366 s each on 16 vCPUs (AMD EPYC).", "r²SCAN relaxation of the bulk, in our DFT code (2 atoms): 21 s on 16 vCPUs (AMD EPYC).", "r²SCAN relaxation of one form of the boundary, with single points of it and of the perfect crystal, in our DFT code, 3 runs (118 to 120 atoms): 579 to 948 s each on 16 vCPUs (AMD EPYC, Intel Xeon).", "r²SCAN single points of the bicrystal and the perfect crystal, in our DFT code, 3 runs (118 to 120 atoms): 932 to 2,027 s each on 32 vCPUs (AMD EPYC, Intel Xeon).", "search for the weakest cut, on the learned potential PET-MAD (120 atoms): 117 s on 16 vCPUs (Intel Xeon).", "r²SCAN relaxation and single point of the cleaved cell, in our DFT code, 2 runs (120 atoms): 1,499 to 1,567 s each on 32 vCPUs (AMD EPYC).", "PBEsol relaxation of the bulk, in our DFT code (2 atoms): 17 s on 16 vCPUs (AMD EPYC).", "PBEsol single points of the bicrystal and the perfect crystal, in our DFT code (120 atoms): 697 s on 16 vCPUs (AMD EPYC).", "PBEsol single point of the cleaved cell, in our DFT code (120 atoms): 782 s on 32 vCPUs (AMD EPYC).", "RPBE relaxation of the bulk, in our DFT code (2 atoms): 17 s on 16 vCPUs (AMD EPYC).", "RPBE single points of the bicrystal and the perfect crystal, in our DFT code (120 atoms): 568 s on 16 vCPUs (AMD EPYC).", "RPBE single point of the cleaved cell, in our DFT code (120 atoms): 771 s on 32 vCPUs (AMD EPYC)."]}